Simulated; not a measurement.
{"formula": "SrIrO3", "space_group": "Pnma", "property": "band gap", "method": {"name": "HSE06, without phonons or spin–orbit coupling", "program": "dft", "known_error": "In our one test on a magnet of a 4d or 5d metal HSE06's gap was about 2 eV wider than the measured one, and in 44 magnetic insulators of 3d metals it missed by 0.7 eV on average."}, "notes": ["HSE06 with spin–orbit coupling isn't set up here for magnets.", "Spin–orbit coupling, which is left out, may change this gap.", "An atomic sphere holds only a third to three quarters of a 4d or 5d ion's spin.", "Coordinates of k are in the reciprocal axes of the conventional cell.", "The remaining notes are on the crystal's structure and ground state.", "A real form can lie above another if it is made at high pressure or temperature. DFT can also misrank two forms, as r²SCAN puts rutile above anatase, and hcp Co above bcc.", "Without a U, r²SCAN can turn an insulating oxide or halide with moments into a metal.", "r²SCAN can give a metal moments that are too large, or that the real one lacks, and can choose the wrong order."], "caution": "Some of these results are doubtful; see the notes after them.", "values": {"band_gap_eV": 0.61, "gap_type": "direct", "valence_top_at": "Γ", "conduction_bottom_at": "Γ", "least_direct_gap_eV": 0.61, "band_gap_with_spin_orbit_eV": null, "sizes_of_the_largest_moments_within_atomic_spheres_μB": {"Ir": 0.5, "O": 0.11}}, "measured": ["Measured: band gap 0 eV (a metal, no gap)."], "structure": {"cell": {"a": 5.589, "b": 7.888, "c": 5.58}, "sites": [["Sr", "4c", 0.0378, 0.25, 0.4934], ["Ir", "4a", 0, 0, 0], ["O", "4c", 0.4876, 0.25, 0.5747], ["O", "8d", 0.2082, 0.5383, 0.7081]], "relaxed_in": "r²SCAN", "starting_structure": "a calculated one from the Materials Project"}, "ground_state": {"method": "r²SCAN", "program": "dft", "energy_above_hull_meV_per_atom": 50, "band_gap_eV": 0.0, "band_gap_with_spin_orbit_eV": 0.0, "magnetic_order": "ferromagnetic"}, "notes_on_the_results": {"notes": ["Both edges belong to the minority spin.", "The conduction bands are as low at a point near k = (0.25, 0.5, 0.25), to within 0.01 eV.", "HSE06's state is the lower of two that were found with the d or f orbitals filled differently, by 6 meV per atom.", "HSE06 can hold up moments and open a false gap in a compound of a 4d or 5d metal that is really a metal, as many ruthenates and molybdates are.", "The structure was relaxed as a metal's, since r²SCAN leaves it no gap.", "The remaining notes are on the crystal's structure and ground state.", "The crystal lies 50 meV per atom above another structure of this formula, one built by analogy with a form of CaIrO₃, in space group Cmcm.", "The moments vanish in a run with spin–orbit coupling, so the magnetic order that is given may exist only without it."]}, "run_times": {"this_property": ["HSE06 single point with band energies, 3 runs (20 atoms, 64 k-points, spin-polarised): from 6.8 min (bands at 10 k-points) to 14 min (bands at 8 k-points) on 16 vCPUs (AMD EPYC), summing to 32 min.", "PBEsol+U single point, 6 runs (20 atoms, 18 k-points, spin-polarised): 7 to 8 s each on 4 vCPUs (AMD EPYC), summing to 47 s.", "PBEsol+U search for the lowest filling of the orbitals (20 atoms, 18 k-points, spin-polarised, light settings): 1.8 min on 4 vCPUs (AMD EPYC).", "Together these used 8.8 vCPU-hours."]}}